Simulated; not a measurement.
{"formula": "Ce2Pd9Sb3", "space_group": "Cmcm", "property": "a calculation that gave no result", "of": {"calculation": "magnetocrystalline anisotropy", "settings": {"functional": "r2SCAN", "self-consistent": false}}, "method": {"name": "magnetocrystalline anisotropy, for the crystal as relaxed in r²SCAN", "program": "dft"}, "notes": ["The remaining notes are on the crystal's structure and ground state.", "r²SCAN leaves the 4f electron of trivalent Ce at the Fermi level, which can make an insulator a metal. A partly filled 4f shell has several states in r²SCAN, and a calculation can end in one that is up to 0.1 eV per atom above the lowest.", "r²SCAN can give a metal moments that are too large, or that the real one lacks, and can choose the wrong order."], "caution": "The crystal's structure or ground state is in some doubt; see the notes after the results.", "structure": {"cell": {"a": 13.893, "b": 8.086, "c": 9.356}, "sites": [["Ce", "8g", 0.1548, 0.1729, 0.25], ["Pd", "4c", 0, 0.8526, 0.25], ["Pd", "8f", 0, 0.3326, 0.0291], ["Pd", "8g", 0.0974, 0.5393, 0.25], ["Pd", "16h", 0.1709, 0.1729, 0.5865], ["Sb", "4a", 0, 0, 0], ["Sb", "8e", 0.3222, 0, 0]], "relaxed_in": "r²SCAN", "starting_structure": "a measured one from the Crystallography Open Database"}, "ground_state": {"method": "r²SCAN", "program": "dft", "energy_above_hull_meV_per_atom": 0, "magnetic_order": "ferrimagnetic", "kind_of_order_is_decided_in_this_method": false}, "notes_on_the_results": {"notes": ["The anisotropy is not settled, since the spins' response to spin–orbit coupling could not be solved.", "The remaining notes are on the crystal's structure and ground state.", "The magnetic order is undecided, since the lowest states are too close to rank with confidence. Its opposed Ce moments are equal, as in an antiferromagnet, and it counts as ferrimagnetic only because the cell that was calculated lacks the symmetry that relates their sites in the structure that is given.", "A distortion to a lower symmetry shifts atoms by up to 0.01 Å, which is averaged out in the structure that is given."]}, "run_times": {"this_calculation": ["r²SCAN single point with force-theorem magnetic anisotropy, with its SCF unconverged (56 atoms, 45 k-points, spin-polarised): 84 min on 16 vCPUs (AMD EPYC).", "r²SCAN single point with force-theorem magnetic anisotropy, stopped by an error (56 atoms, 45 k-points, spin-polarised): 6.5 h on 32 vCPUs (Intel Xeon).", "Together these used 229 vCPU-hours."]}}